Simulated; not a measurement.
{"material": "amorphous SiO₂/largely crystalline HfO₂ with an oxide layer of 50% Ba and 50% Po", "family": "dipole layers between amorphous silica and largely crystalline hafnia", "design": {"dopant": "Ba", "codopant": "Po", "share": 50}, "added_cations_1e14_per_cm2": {"Ba": 3.63, "Po": 3.63}, "method": "Learned potentials made this structure. NEP89 quenched the two films, and PET-MAD relaxed them, and then, with every mass set to 25 u, melted the middle of the stack at 5000 K, held it at 3200 K for 4.5 ps, cooled it to 1400 K in 9 ps and then to 100 K, and relaxed it. r²SCAN at 500 eV (PAW, Γ point, dipole correction) then relaxed it for up to 12 steps, towards 0.12 eV/Å. Atoms tagged 0 stayed where the potentials put them, and those tagged 2 moved as one body. The undoped stacks' and crystalline oxides' values were calculated beforehand in the DFT code, with the same PAW files. A threshold shift is the vacuum step of a blank, which is the same stack with a layer of HfO₂, less this stack's.", "check_against_measurements": "This method missed its check: for six elements, differences between mean shifts were 0.32 V off, where 0.25 was allowed and predicting no change gives 0.44. That supports a large change's direction, and not its size. The other quantities are unchecked. No measured shift was compared for Ba. No measured shift was compared for Po.", "limits": "There is no silicon channel, gate metal or fixed charge, and the layer was put at the interface by hand. The potentials have no explicit long-range electrostatics. PET-MAD's energies favour large dipoles more than r²SCAN's do, so it probably exaggerates differences between layers. The slab's free faces can set its gap. The melt's height is fixed by an assumed volume for each oxide, which the added thickness mostly repeats.", "note": "This is one small glass. Its step scatters from glass to glass by 0.6 to 1.2 V, depending on the layer, so only the mean of many is a prediction. A state's shares are as the DFT code divides it among the atoms, and another division would give other shares.", "zero_of_the_shifts": "The blank only adds HfO₂ to HfO₂, which should shift nothing, yet its vacuum step lies 0.26 ± 0.05 V from that of the stack with no layer, for an unknown cause. So the zero of these shifts is unsure by about that much, and those from the blank were mostly more negative than the measured ones.", "threshold_shift_of_all_cells_V": {"mean": -1.152, "standard_error": 0.073, "cells": 127, "mean_from_the_stack_with_no_layer": -0.888}, "r2SCAN": {"vacuum_step_hafnia_less_silica_eV": -1.063, "slab_gap_eV": 2.434, "highest_filled_state_shares": {"O": 0.88, "Si": 0.01, "Hf": 0.02, "Ba": 0.01, "Po": 0.07}, "lowest_empty_state_shares": {"O": 0.44, "Si": 0.01, "Hf": 0.02, "Ba": 0.02, "Po": 0.51}, "threshold_shift_V": -0.767, "largest_force_left_eV_per_angstrom": 0.098, "dopants": {"Ba": {"effective_coordination_number": 5.63, "oxygen_bond_angstrom": 2.709, "share_of_its_oxygens_on_Si": 0.22, "share_of_its_oxygens_on_Hf": 0.61}, "Po": {"effective_coordination_number": 3.58, "oxygen_bond_angstrom": 2.078, "share_of_its_oxygens_on_Si": 0.46, "share_of_its_oxygens_on_Hf": 0.31}}, "Si_O_Si_bridges": 43, "oxygens_on_one_Si": 10, "O_O_bonds": 0}, "structure_from_the_learned_potentials": {"cell_angstrom": [10.5, 10.5, 30.0], "elements": "O O Si O O Si O O O O Si Si O Si O O Si Si Si O Si O O O Si Si O O O O Si Si O O O O Si O O O O O Si O Si Si O Si O O O O Si O O O O O O O O Si O Si Si Si O O Si O O O O O Hf O O O O O O Hf Hf Hf Hf O Hf Hf O O O O O O O Hf O Hf O O O O O O Hf O Hf Hf O O Hf O Hf O O O O O Hf Hf Hf O O Hf O O O Hf O O O Hf Hf O O Hf O O O O Hf Hf O O O O Ba O Ba O O Ba O O Ba Po O Po Po Po O O O O", "tags": "10011100110111100111001010010100011010000001010000110001011001111111010121122121211112211111222221211221122211222122111111112222111221221211222211111111111111111111", "positions_angstrom": [[0.266, 3.537, 11.668], [4.109, 6.675, 7.56], [1.584, 4.051, 8.083], [8.793, 10.076, 12.229], [6.526, 6.122, 11.49], [1.53, 4.425, 11.227], [2.352, 7.379, 5.807], [8.678, 5.124, 7.7], [3.799, 1.988, 10.224], [8.841, 3.223, 9.759], [1.629, 8.667, 6.527], [8.075, 6.347, 11.965], [1.776, 8.402, 14.948], [1.47, 9.114, 9.61], [4.547, 9.966, 10.397], [1.655, 8.47, 8.154], [7.398, 9.168, 8.616], [0.413, 8.982, 14.257], [7.251, 10.052, 11.669], [7.258, 7.382, 15.69], [3.836, 0.393, 6.385], [2.869, 3.189, 7.615], [0.512, 8.738, 12.645], [0.127, 3.354, 7.919], [2.918, 6.932, 11.376], [7.943, 5.652, 6.336], [7.91, 9.407, 5.516], [10.453, 9.209, 10.161], [6.96, 10.434, 7.696], [2.339, 8.136, 10.527], [5.672, 6.67, 7.98], [6.789, 10.482, 6.075], [5.194, 10.15, 5.835], [2.078, 0.108, 9.675], [3.723, 7.592, 12.619], [5.534, 3.272, 6.741], [9.782, 8.929, 11.605], [0.074, 8.82, 6.04], [6.182, 8.06, 8.676], [6.534, 6.389, 6.649], [7.602, 4.289, 5.464], [2.514, 9.981, 6.133], [3.943, 3.288, 6.386], [2.774, 3.686, 11.991], [9.007, 8.393, 6.242], [4.101, 2.821, 11.541], [3.984, 0.674, 7.99], [2.973, 6.073, 6.554], [8.116, 2.613, 7.367], [3.692, 1.853, 5.631], [8.281, 2.849, 12.335], [1.759, 4.371, 9.657], [9.042, 3.619, 8.215], [3.614, 4.779, 5.732], [7.008, 1.477, 5.431], [4.018, 6.044, 10.579], [8.846, 6.849, 5.689], [1.664, 5.952, 11.766], [8.959, 5.227, 11.268], [8.65, 8.45, 7.84], [5.913, 5.393, 8.948], [3.658, 0.512, 9.558], [4.12, 1.918, 12.923], [9.155, 3.63, 11.296], [8.641, 6.884, 15.03], [5.477, 5.344, 10.53], [8.772, 7.687, 11.423], [8.12, 6.277, 13.569], [7.038, 2.917, 6.201], [7.526, 9.805, 10.086], [1.665, 5.462, 7.305], [5.304, 3.854, 11.204], [0.539, 5.946, 24.563], [1.888, 5.681, 20.051], [5.44, 6.026, 18.786], [8.179, 7.687, 22.554], [5.459, 0.692, 22.749], [2.116, 2.753, 19.455], [8.223, 2.435, 24.508], [3.867, 9.43, 20.822], [0.534, 2.446, 24.568], [5.142, 9.361, 19.074], [2.83, 7.431, 20.426], [9.855, 0.756, 16.189], [7.154, 2.173, 13.888], [0.532, 9.449, 24.569], [6.931, 4.187, 24.136], [8.22, 7.522, 20.298], [9.128, 9.439, 20.793], [3.73, 0.358, 18.565], [5.69, 5.46, 16.979], [0.289, 0.066, 14.537], [8.179, 4.184, 22.55], [8.223, 9.432, 24.514], [5.458, 4.192, 22.746], [1.681, 7.697, 24.14], [0.208, 0.694, 22.752], [2.945, 0.839, 20.331], [2.929, 7.703, 22.553], [4.105, 2.376, 20.991], [0.335, 2.263, 17.053], [8.179, 0.684, 22.556], [5.458, 7.695, 22.748], [9.577, 2.424, 20.939], [3.194, 4.196, 20.414], [0.206, 7.696, 22.753], [4.343, 2.442, 23.035], [6.93, 7.687, 24.139], [9.255, 0.826, 18.737], [3.946, 7.554, 18.72], [1.679, 0.697, 24.143], [8.228, 5.931, 24.509], [9.594, 2.441, 23.037], [7.236, 2.693, 19.806], [5.782, 2.44, 24.563], [2.974, 9.448, 24.513], [2.984, 0.907, 15.516], [6.108, 1.096, 15.337], [8.429, 4.182, 20.394], [10.408, 9.514, 18.993], [0.226, 2.305, 19.031], [3.073, 3.712, 15.138], [9.749, 4.074, 18.877], [8.026, 0.946, 20.378], [2.93, 4.195, 22.55], [2.98, 5.947, 24.504], [2.977, 2.45, 24.511], [9.596, 5.941, 23.036], [6.404, 0.049, 19.916], [7.306, 5.556, 19.469], [6.356, 7.838, 19.662], [9.592, 9.444, 23.04], [6.928, 0.687, 24.14], [9.369, 5.987, 20.979], [5.786, 5.94, 24.56], [4.346, 5.944, 23.031], [4.323, 5.968, 20.938], [0.208, 4.192, 22.752], [4.443, 9.038, 14.761], [1.027, 0.506, 19.964], [1.684, 4.194, 24.138], [4.342, 9.444, 23.038], [5.781, 9.44, 24.566], [2.929, 0.701, 22.556], [6.432, 0.786, 12.313], [1.339, 8.298, 19.538], [4.613, 2.549, 17.056], [8.319, 10.083, 16.667], [7.936, 4.012, 16.79], [6.307, 8.805, 12.311], [0.752, 9.869, 17.164], [0.55, 6.149, 17.862], [9.412, 5.784, 15.881], [9.267, 7.856, 18.677], [5.241, 5.989, 14.551], [6.734, 9.602, 15.51], [5.52, 9.41, 17.108], [2.953, 9.502, 16.282], [4.428, 9.6, 12.586], [2.328, 2.279, 14.084], [9.612, 8.168, 14.743], [4.427, 4.309, 18.926], [6.373, 3.742, 14.61], [8.716, 2.007, 15.111]]}, "structure_after_r2SCAN": {"cell_angstrom": [10.5, 10.5, 30.0], "elements": "O O Si O O Si O O O O Si Si O Si O O Si Si Si O Si O O O Si Si O O O O Si Si O O O O Si O O O O O Si O Si Si O Si O O O O Si O O O O O O O O Si O Si Si Si O O Si O O O O O Hf O O O O O O Hf Hf Hf Hf O Hf Hf O O O O O O O Hf O Hf O O O O O O Hf O Hf Hf O O Hf O Hf O O O O O Hf Hf Hf O O Hf O O O Hf O O O Hf Hf O O Hf O O O O Hf Hf O O O O Ba O Ba O O Ba O O Ba Po O Po Po Po O O O O", "tags": "10011100110111100111001010010100011010000001010000110001011001111111010121122121211112211111222221211221122211222122111111112222111221221211222211111111111111111111", "positions_angstrom": [[0.337, 3.593, 11.649], [4.109, 6.675, 7.56], [1.584, 4.051, 8.083], [8.865, 10.222, 12.168], [6.668, 6.166, 11.456], [1.622, 4.455, 11.22], [2.352, 7.379, 5.807], [8.678, 5.124, 7.7], [3.924, 1.993, 10.254], [8.852, 3.224, 9.765], [1.629, 8.667, 6.527], [8.246, 6.413, 11.858], [2.008, 8.623, 14.78], [1.52, 9.154, 9.596], [4.615, 9.973, 10.433], [1.655, 8.47, 8.154], [7.398, 9.168, 8.616], [0.615, 9.165, 14.134], [7.305, 10.208, 11.625], [7.698, 7.224, 15.667], [3.836, 0.393, 6.385], [2.869, 3.189, 7.615], [0.658, 8.976, 12.515], [0.127, 3.354, 7.919], [2.991, 6.977, 11.371], [7.943, 5.652, 6.336], [7.91, 9.407, 5.516], [10.485, 9.318, 10.075], [6.96, 10.434, 7.696], [2.361, 8.135, 10.5], [5.672, 6.67, 7.98], [6.789, 10.482, 6.075], [5.194, 10.15, 5.835], [2.161, 0.127, 9.711], [3.808, 7.656, 12.598], [5.534, 3.272, 6.741], [9.859, 9.085, 11.544], [0.074, 8.82, 6.04], [6.182, 8.06, 8.676], [6.534, 6.389, 6.649], [7.602, 4.289, 5.464], [2.514, 9.981, 6.133], [3.943, 3.288, 6.386], [2.844, 3.694, 11.98], [9.007, 8.393, 6.242], [4.188, 2.837, 11.577], [3.984, 0.674, 7.99], [2.973, 6.073, 6.554], [8.116, 2.613, 7.367], [3.692, 1.853, 5.631], [8.381, 3.139, 12.395], [1.811, 4.404, 9.644], [9.042, 3.619, 8.215], [3.614, 4.779, 5.732], [7.008, 1.477, 5.431], [4.115, 6.097, 10.608], [8.846, 6.849, 5.689], [1.768, 5.973, 11.789], [9.12, 5.352, 11.053], [8.65, 8.45, 7.84], [5.913, 5.393, 8.948], [3.745, 0.518, 9.582], [4.183, 1.963, 12.983], [9.252, 3.749, 11.249], [9.046, 6.898, 14.856], [5.561, 5.377, 10.55], [8.879, 7.812, 11.419], [8.396, 6.266, 13.452], [7.038, 2.917, 6.201], [7.563, 9.82, 10.069], [1.665, 5.462, 7.305], [5.374, 3.911, 11.262], [0.996, 5.949, 24.431], [2.326, 5.686, 19.931], [5.856, 6.028, 18.749], [8.637, 7.691, 22.422], [5.916, 0.695, 22.618], [2.564, 2.769, 19.302], [8.681, 2.439, 24.377], [4.314, 9.444, 20.695], [0.991, 2.45, 24.436], [5.576, 9.343, 18.958], [3.247, 7.427, 20.31], [10.066, 0.869, 16.176], [7.364, 2.212, 13.88], [0.989, 9.452, 24.438], [7.389, 4.19, 24.004], [8.669, 7.525, 20.173], [9.597, 9.444, 20.649], [4.13, 0.323, 18.415], [5.984, 5.53, 16.91], [0.453, 0.232, 14.478], [8.637, 4.188, 22.419], [8.681, 9.436, 24.383], [5.916, 4.195, 22.614], [2.139, 7.701, 24.008], [0.666, 0.697, 22.62], [3.38, 0.835, 20.204], [3.386, 7.706, 22.422], [4.537, 2.362, 20.857], [0.796, 2.31, 16.875], [8.636, 0.687, 22.424], [5.916, 7.698, 22.616], [10.057, 2.443, 20.778], [3.639, 4.178, 20.298], [0.664, 7.7, 22.622], [4.801, 2.446, 22.903], [7.387, 7.691, 24.007], [9.694, 0.857, 18.537], [4.378, 7.54, 18.63], [2.137, 0.7, 24.012], [8.686, 5.935, 24.377], [10.052, 2.444, 22.906], [7.676, 2.703, 19.748], [6.24, 2.443, 24.431], [3.432, 9.452, 24.382], [3.283, 0.978, 15.502], [6.4, 0.914, 15.138], [8.898, 4.195, 20.264], [10.846, 9.51, 18.895], [0.681, 2.335, 18.87], [3.386, 3.847, 15.208], [10.188, 4.095, 18.714], [8.476, 0.964, 20.243], [3.387, 4.198, 22.418], [3.437, 5.95, 24.372], [3.434, 2.453, 24.38], [10.054, 5.944, 22.905], [6.894, 0.048, 19.699], [7.777, 5.562, 19.294], [6.792, 7.835, 19.592], [10.05, 9.447, 22.909], [7.386, 0.69, 24.009], [9.816, 5.994, 20.845], [6.243, 5.944, 24.428], [4.804, 5.947, 22.9], [4.758, 5.979, 20.804], [0.666, 4.195, 22.62], [4.682, 9.051, 14.694], [1.459, 0.528, 19.818], [2.142, 4.198, 24.006], [4.8, 9.447, 22.907], [6.239, 9.443, 24.435], [3.387, 0.704, 22.425], [6.587, 1.021, 12.183], [1.843, 8.324, 19.279], [5.103, 2.582, 16.945], [8.596, 10.078, 16.567], [8.328, 4.336, 16.659], [6.411, 8.986, 12.375], [1.112, 9.939, 17.024], [1.036, 6.138, 17.715], [10.014, 5.862, 15.578], [9.731, 7.841, 18.551], [5.504, 6.004, 14.527], [7.068, 9.474, 15.424], [5.887, 9.269, 17.004], [3.152, 9.583, 16.242], [4.492, 9.618, 12.652], [2.517, 2.43, 14.259], [9.806, 8.314, 14.551], [4.932, 4.257, 18.872], [6.517, 3.689, 14.711], [8.908, 2.135, 15.172]]}, "run_times": ["melt and quench of 2 cells with the learned potential PET-MAD, 64 runs (164 atoms): 2,503 to 6,316 s each on 4 vCPUs (AMD EPYC, Intel Xeon).", "r²SCAN relaxation, 127 runs (164 atoms): 469 to 2,619 s each on 16 vCPUs (AMD EPYC, Intel Xeon).", "HSE06 single point, 4 runs (164 atoms): 750 to 1,124 s each on 16 vCPUs (AMD EPYC, Intel Xeon)."]}